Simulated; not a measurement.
{"formula": "Fe3Ni2Pd", "space_group": "Cmmm", "property": "surface energy and work function", "of": {"face": "(1 3 1)", "termination": "Fe3Ni2Pd, with Fe3Ni2Pd at 2.10 Å beneath it as cut"}, "method": {"name": "r²SCAN on a slab", "program": "dft", "known_error": "In our r²SCAN tests on four faces of Fe and Ni, work functions were 0.25 to 1.0 eV too low, and Fe's mean surface energy matched measurement; other magnets' are untested."}, "notes": ["The slab was started in the crystal's magnetic order, and no other was tried at the face.", "The surface stress is rough: in our test on one face of a metal, it went from 0.8 to 1.9 N/m with the mesh and the thickness.", "The moments are sizes, for each element's outermost atoms, however deep those lie. Each is within a sphere whose radius is about 0.4 of its atom's shortest bond, so a change in that bond at the face changes the value by that alone.", "The cut breaks 23.3 Fe–Ni (2.50 to 2.59 Å), 11.6 Fe–Pd (2.58 to 2.61 Å), 8.7 Fe–Fe (2.48 to 2.61 Å), 5.8 Ni–Pd (2.59 Å) and 2.9 Ni–Ni (2.51 Å) bonds per nm², for the two new faces together.", "The slab is bare and stoichiometric. A learned potential (PET-OMat) chose its cut and starting positions, from which r²SCAN relaxed it. A reconstruction may have been missed, and no other thickness was tried.", "The remaining notes are on the crystal's structure and ground state.", "r²SCAN puts the magnetic metals Cr, Fe and Co too low in energy beside many of their compounds, so one that has been made can seem unstable, most of all where that element is among its competing phases.", "r²SCAN can give a metal moments that are too large, or that the real one lacks, and can choose the wrong order."], "values": {"surface_energy_J_per_m2": 2.11, "work_function_eV": 4.8, "tensile_surface_stress_averaged_over_directions_N_per_m": 2.0, "outer_atoms_move_out_from_slab_middle_A": {"Fe": -0.01, "Ni": -0.1, "Pd": 0.05}, "moment_within_spheres_of_topmost_atoms_μB": {"Fe": 3.19, "Ni": 0.82, "Pd": 0.32}, "their_moment_within_spheres_in_the_crystal_μB": {"Fe": 3.05, "Ni": 0.79, "Pd": 0.34}}, "structure": {"cell": {"a": 3.652, "b": 10.821, "c": 3.652}, "sites": [["Fe", "2a", 0, 0, 0], ["Fe", "4i", 0, 0.3276, 0], ["Ni", "4j", 0, 0.1703, 0.5], ["Pd", "2c", 0.5, 0, 0.5]], "relaxed_in": "r²SCAN", "starting_structure": "a calculated one from the Alexandria database", "slab": {"atoms": 30, "thickness_A": 10.5, "surface_cell": {"a": 5.16, "b": 6.78, "gamma": 101.0}}}, "ground_state": {"method": "r²SCAN", "program": "dft", "energy_above_hull_meV_per_atom": 25, "magnetic_order": "ferromagnetic"}, "run_times": {"this_property": ["The learned potential PET-OMat, first guess at the structure, which DFT may not use (6 atoms): 10 s on 4 vCPUs (AMD EPYC).", "The learned potential PET-OMat, screening and relaxations of candidate slabs, 3 runs (at most 96 atoms): from 35 s (1 face) to 3.1 min (13 faces) on 16 vCPUs, summing to 4.3 min.", "r²SCAN relaxation in a fixed cell, 3 runs (spin-polarised, cell with vacuum): from 19 s (12 atoms, 100 k-points, 4 steps) to 3.0 min (30 atoms, 42 k-points, 5 steps) on 16 vCPUs, summing to 4.7 min.", "r²SCAN single point, 6 runs (spin-polarised): from 42 s (6 atoms, 2,700 k-points) to 2.4 min (30 atoms, 88 k-points, cell with vacuum) on 16 vCPUs (Intel Xeon), summing to 8.2 min.", "Together these used 4.6 vCPU-hours.", "These runs were for 3 cuts of its faces together."]}}